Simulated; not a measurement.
{"formula": "Mg", "space_group": "P6_3/mmc", "property": "the elastic constants, and the bulk, shear and Young's moduli", "method": {"name": "small strains, starting from the crystal as relaxed in vdW-DF-cx", "program": "VASP 6.6.1", "run_in": "vdW-DF-cx", "as_run": ["VASP strained the relaxed crystal, in vdW-DF-cx."], "in_general": "The cell is strained slightly along each independent direction, its atoms are relaxed, and the elastic constants are read from the stresses, in the ground state's own method and magnetic order. The moduli are Hill's means for a dense polycrystal at 0 K. They say how a perfect crystal gives at first, and nothing of when it yields or breaks. Our DFT code, VASP or ABINIT gives the forces and stresses, and our own scripts fit the constants to them. Outside our DFT code they also relax the atoms, and they correct VASP's stress for its cutoff."}, "notes": ["VASP strained the relaxed crystal, in vdW-DF-cx."], "structure": {"cell": {"a": 3.186, "c": 5.228}, "sites": [["Mg", "2c", "1/3", "2/3", 0.25]], "relaxed_in": "vdW-DF-cx", "starting_structure": "a measured one from the Crystallography Open Database"}, "values": {"bulk_modulus_in_GPa": 35, "shear_modulus_in_GPa": 18, "Young's_modulus_in_GPa": 46}, "notes_on_the_results": {"notes": ["Elastic constants in GPa (atoms relaxed under strains of about 2%, x along a and y in the plane of a and b): C₁₁ = 60.3, C₁₂ = 27.1, C₁₃ = 19.8, C₃₃ = 62.1, C₄₄ = 17.9.", "A polycrystal, by Hill's mean: bulk modulus 35.1 GPa, shear modulus 18.1 GPa, Young's modulus 46.4 GPa, Poisson's ratio 0.28."]}, "run_times": {"this_calculation": ["The learned potential PET-OMat, finite-difference Hessian to precondition DFT's relaxation, 4 runs (2 atoms): 1 to 13 s each on 4 vCPUs (AMD EPYC), summing to 27 s.", "VASP, vdW-DF-cx relaxation in a fixed cell for the elastic constants, 4 runs (2 atoms, 10,816 k-points): from 60 s (1 step) to 9.3 min (3 steps) on 16 vCPUs (AMD EPYC), summing to 18 min.", "Together these used 4.9 vCPU-hours."]}}